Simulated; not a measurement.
{"material": "In₀.₂₅Al₀.₇₅N/In₀.₁₂₅Ga₀.₈₇₅N on ZnO(0001)", "family": "junctions of wurtzite nitrides and oxides", "design": {"substrate": "ZnO", "face": "0001", "first": "In0.25Al0.75N", "second": "In0.125Ga0.875N"}, "junction": "In₀.₂₅Al₀.₇₅N/In₀.₁₂₅Ga₀.₈₇₅N on ZnO(0001)", "substrate": "ZnO", "face": "0001", "method": "VASP 6.6.1, with our DFT code for larger cells. Each layer is strained to the substrate's lattice and relaxed in r²SCAN+rVV10. Its band edges are HSE06's, plus the shift that spin–orbit coupling gives the valence edge in r²SCAN. A superlattice of the two, relaxed in r²SCAN, lines them up. An alloy's conduction edge is the centre of its lowest unfolded valley. For the first layer, our DFT code then relaxed the small cell and several random ones of 256 atoms in r²SCAN+rVV10, under the same strain, and calculated their levels in HSE06. The random cells' mean edges take the place of the small cell's. They are lined up with that cell by the mean potential at their atoms. The two programs' energies are matched at the small cell's highest filled and lowest empty levels, and our DFT code's unfolded weights are scaled to match VASP's in the small cell. The superlattice, the spin–orbit shift and the structures that are shown are the small cell's.", "check_against_measurements": {"summary": "Against ten measured wurtzite junctions, all with GaN or ZnO as one side, changes in the barrier for holes were worse than predicting none. That comes from ScAlN on GaN, which missed a second-hand value (Jin et al., 2020, as quoted by Lonergan et al., 2026) by 0.79 eV. Our DFT code gives the same barrier within 0.01, and the cause is unchecked. Scandium was left out of these rules after that was seen. The other nine missed by 0.07 on average, where their measured barriers average only 0.11 and none is over 0.25, so they miss the bar too. Of four barriers for electrons, two came out at about half the measured value, and one at over twice it. Larger barriers are unchecked, and the gaps weren't scored.", "properties": {"barrier for electrons": {"bar": "missed, with only four measured junctions against the six needed, which were 0.18 eV off on barriers that average 0.33", "least_change_taken_as_resolved": "0.35 eV"}, "barrier for holes": {"bar": "missed, with an error in a change of 0.25 eV, or 0.09 without one junction with scandium, where predicting no change has 0.17 and the bar is half of that", "least_change_taken_as_resolved": "0.35 eV"}}, "failed": {"barrier for holes, counting one junction with scandium, which was then left out of the family": "an error in a change of 0.25 eV, against a bar of 0.09 and 0.17 for predicting no change"}}, "limits": "The atoms are at rest and the interfaces abrupt. Each layer is taken as coherent and uniform, whether or not it could be grown so. This method's gaps are mostly too small, by up to about 0.3 eV in cubic III–V compounds, 0.5 in cubic II–VI ones and 0.9 in ZnO, so it can close a narrow gap that is really open. On this polar face the layers' polarisation gives them fields. The barriers are the steps at the interfaces, without those. In the first layer, the small cell lines indium up in a chain, which tends to lift and split its top valence levels. That is why the edges are from larger cells. The splitting and the structures that are shown, the superlattice's too, have the chain, and aren't the random alloy's. The random cells' standard errors are only from the scatter between them, and their edges aren't known to have converged with their size. In the first layer, the highest level of some random cells is a tail state with little of Γ's weight, and their band itself lies lower. The alloy of the second layer has only its small cell. An alloy's small cell can split its top valence bands without any strain, which lifts its valence edge. The small cell also mixes the valleys, so the conduction edge can lie 0.3 eV or more above the cell's lowest level, and is then uncertain by about 0.1. The line-up is the mean over two cuts of the alloy's cell, of which the first is shown. The check against measurements was made without the larger cells, so it doesn't test that step.", "definition": "A barrier is the step in energy that a carrier meets in passing from the first layer into the second, as the mean of the superlattice's two interfaces. For electrons it is the second layer's conduction edge less the first's, and for holes the first layer's valence edge less the second's.", "barriers_eV": {"HSE06": {"electrons": -0.395, "holes": null}, "HSE06 with spin–orbit coupling": {"electrons": -0.395, "holes": null}}, "alignment_as_calculated": null, "fields_along_0001_in_the_superlattices_layers_MV_per_cm": [2.5, -2.2], "first_layer": {"material": "In0.25Al0.75N", "cell": "one special quasirandom structure of 32 atoms, and 6 random cells of 256 for its edges", "unstrained_a_by_Vegards_law_A": 3.212, "mean_strain_in_plane_percent": 0.5, "strain_along_growth_axis_percent": 0.06, "mean_tensile_stress_in_plane_GPa": 2.6, "mean_bond_lengths_A": {"Al–N": 1.919, "In–N": 2.112}, "band_gap_eV": {"HSE06": 3.527, "HSE06 with spin–orbit coupling": 3.53}, "standard_errors_of_the_random_cells_mean_eV": {"valence_edge": 0.017, "conduction_edge": 0.006, "gap": 0.022}, "small_cells_HSE06_valleys_above_its_own_conduction_edge_eV": {"Γ": [0.0], "U": [1.91, 1.9, 1.9], "K": [2.44], "M": [2.68, 2.65, 2.67]}, "small_cells_r2SCAN_splitting_of_top_two_valence_bands_by_strain_and_its_low_symmetry_eV": 0.097, "small_cells_own_highest_level_above_the_valence_edge_eV": 0.056, "structure_before_relaxing": {"cell_A": [[6.456, 0.0, 0.0], [-3.228, 5.591, 0.0], [0.0, 0.0, 10.281]], "symbols": ["In", "N", "Al", "N", "Al", "N", "Al", "N", "Al", "N", "In", "N", "Al", "N", "Al", "N", "Al", "N", "Al", "N", "In", "N", "Al", "N", "Al", "N", "Al", "N", "In", "N", "Al", "N"], "positions_A": [[0.0, 1.864, 1.285], [0.0, 1.864, 3.213], [1.614, 0.932, 3.855], [1.614, 0.932, 0.643], [0.0, 1.864, 6.426], [0.0, 1.864, 8.354], [1.614, 0.932, 8.996], [1.614, 0.932, 5.783], [-1.614, 4.659, 1.285], [-1.614, 4.659, 3.213], [0.0, 3.727, 3.855], [0.0, 3.727, 0.643], [-1.614, 4.659, 6.426], [-1.614, 4.659, 8.354], [0.0, 3.727, 8.996], [0.0, 3.727, 5.783], [3.228, 1.864, 1.285], [3.228, 1.864, 3.213], [4.842, 0.932, 3.855], [4.842, 0.932, 0.643], [3.228, 1.864, 6.426], [3.228, 1.864, 8.354], [4.842, 0.932, 8.996], [4.842, 0.932, 5.783], [1.614, 4.659, 1.285], [1.614, 4.659, 3.213], [3.228, 3.727, 3.855], [3.228, 3.727, 0.643], [1.614, 4.659, 6.426], [1.614, 4.659, 8.354], [3.228, 3.727, 8.996], [3.228, 3.727, 5.783]]}, "structure_after_relaxing": {"cell_A": [[6.456, 0.0, 0.0], [-3.228, 5.591, 0.0], [0.0, 0.0, 10.318]], "symbols": ["In", "N", "Al", "N", "Al", "N", "Al", "N", "Al", "N", "In", "N", "Al", "N", "Al", "N", "Al", "N", "Al", "N", "In", "N", "Al", "N", "Al", "N", "Al", "N", "In", "N", "Al", "N"], "positions_A": [[0.014, 1.859, 1.231], [0.016, 1.732, 3.33], [1.596, 0.903, 3.854], [1.746, 0.857, 0.578], [-0.006, 1.828, 6.473], [-0.012, 1.838, 8.443], [1.621, 0.91, 9.022], [1.498, 0.845, 5.789], [-1.617, 4.683, 1.228], [-1.722, 4.752, 3.111], [-0.02, 3.754, 3.88], [-0.017, 3.877, 0.602], [-1.639, 4.657, 6.472], [-1.653, 4.654, 8.408], [-0.027, 3.739, 9.014], [-0.121, 3.651, 6.02], [3.218, 1.842, 1.268], [3.216, 1.853, 3.224], [4.86, 0.926, 3.805], [4.709, 0.874, 0.634], [3.236, 1.882, 6.42], [3.226, 1.876, 8.565], [4.819, 0.927, 9.083], [4.978, 0.999, 5.685], [1.607, 4.676, 1.223], [1.723, 4.732, 3.138], [3.247, 3.758, 3.733], [3.233, 3.719, 0.699], [1.671, 4.662, 6.485], [1.627, 4.653, 8.618], [3.234, 3.723, 9.115], [3.387, 3.815, 5.619]]}}, "second_layer": {"material": "In0.125Ga0.875N", "cell": "one special quasirandom structure of 32 atoms", "unstrained_a_by_Vegards_law_A": 3.227, "mean_strain_in_plane_percent": 0.03, "strain_along_growth_axis_percent": 0.03, "mean_tensile_stress_in_plane_GPa": 0.1, "mean_bond_lengths_A": {"Ga–N": 1.957, "In–N": 2.102}, "band_gap_eV": {"HSE06": 2.681, "HSE06 with spin–orbit coupling": 2.685}, "HSE06_valleys_above_conduction_edge_eV": {"Γ": [0.0], "U": [2.45, 2.42, 2.45], "M": [3.43, 3.42, 3.43], "K": [3.48]}, "r2SCAN_splitting_of_top_two_valence_bands_by_strain_and_the_cells_low_symmetry_eV": 0.019, "structure_before_relaxing": {"cell_A": [[6.456, 0.0, 0.0], [-3.228, 5.591, 0.0], [0.0, 0.0, 10.494]], "symbols": ["In", "N", "Ga", "N", "Ga", "N", "Ga", "N", "Ga", "N", "In", "N", "Ga", "N", "Ga", "N", "Ga", "N", "Ga", "N", "Ga", "N", "Ga", "N", "Ga", "N", "Ga", "N", "Ga", "N", "Ga", "N"], "positions_A": [[0.0, 1.864, 1.312], [0.0, 1.864, 3.279], [1.614, 0.932, 3.935], [1.614, 0.932, 0.656], [0.0, 1.864, 6.559], [0.0, 1.864, 8.526], [1.614, 0.932, 9.182], [1.614, 0.932, 5.903], [-1.614, 4.659, 1.312], [-1.614, 4.659, 3.279], [0.0, 3.727, 3.935], [0.0, 3.727, 0.656], [-1.614, 4.659, 6.559], [-1.614, 4.659, 8.526], [0.0, 3.727, 9.182], [0.0, 3.727, 5.903], [3.228, 1.864, 1.312], [3.228, 1.864, 3.279], [4.842, 0.932, 3.935], [4.842, 0.932, 0.656], [3.228, 1.864, 6.559], [3.228, 1.864, 8.526], [4.842, 0.932, 9.182], [4.842, 0.932, 5.903], [1.614, 4.659, 1.312], [1.614, 4.659, 3.279], [3.228, 3.727, 3.935], [3.228, 3.727, 0.656], [1.614, 4.659, 6.559], [1.614, 4.659, 8.526], [3.228, 3.727, 9.182], [3.228, 3.727, 5.903]]}, "structure_after_relaxing": {"cell_A": [[6.456, 0.0, 0.0], [-3.228, 5.591, 0.0], [0.0, 0.0, 10.499]], "symbols": ["In", "N", "Ga", "N", "Ga", "N", "Ga", "N", "Ga", "N", "In", "N", "Ga", "N", "Ga", "N", "Ga", "N", "Ga", "N", "Ga", "N", "Ga", "N", "Ga", "N", "Ga", "N", "Ga", "N", "Ga", "N"], "positions_A": [[-0.0, 1.85, 1.287], [-0.0, 1.759, 3.398], [1.619, 0.919, 3.966], [1.72, 0.885, 0.585], [0.0, 1.84, 6.599], [0.0, 1.853, 8.567], [1.637, 0.926, 9.152], [1.62, 0.92, 5.935], [-1.62, 4.674, 1.262], [-1.708, 4.722, 3.216], [0.0, 3.761, 3.983], [0.0, 3.839, 0.604], [-1.635, 4.659, 6.6], [-1.632, 4.657, 8.545], [-0.0, 3.745, 9.149], [-0.0, 3.727, 6.101], [3.228, 1.853, 1.302], [3.228, 1.861, 3.291], [4.837, 0.919, 3.966], [4.736, 0.885, 0.585], [3.228, 1.868, 6.549], [3.228, 1.875, 8.503], [4.819, 0.926, 9.152], [4.836, 0.92, 5.935], [1.62, 4.674, 1.262], [1.708, 4.722, 3.216], [3.228, 3.742, 3.909], [3.228, 3.715, 0.649], [1.635, 4.659, 6.6], [1.632, 4.657, 8.545], [3.228, 3.718, 9.186], [3.228, 3.729, 5.891]]}}, "superlattice_before_relaxing": {"cell_A": [[6.456, 0.0, 0.0], [-3.228, 5.591, 0.0], [0.0, 0.0, 31.226]], "symbols": ["In", "N", "Al", "N", "Al", "N", "Al", "N", "Al", "N", "In", "N", "Al", "N", "Al", "N", "Al", "N", "Al", "N", "In", "N", "Al", "N", "Al", "N", "Al", "N", "In", "N", "Al", "N", "In", "N", "Al", "N", "Al", "N", "In", "N", "Al", "N", "Al", "N", "Al", "N", "Al", "N", "In", "N", "Ga", "N", "Ga", "N", "Ga", "N", "Ga", "N", "In", "N", "Ga", "N", "Ga", "N", "Ga", "N", "Ga", "N", "Ga", "N", "Ga", "N", "Ga", "N", "Ga", "N", "Ga", "N", "Ga", "N", "In", "N", "Ga", "N", "Ga", "N", "In", "N", "Ga", "N", "Ga", "N", "Ga", "N", "Ga", "N"], "positions_A": [[0.014, 1.859, 1.231], [0.016, 1.732, 3.33], [1.596, 0.903, 3.854], [1.746, 0.857, 0.578], [-0.006, 1.828, 6.473], [-0.012, 1.838, 8.443], [1.621, 0.91, 9.022], [1.498, 0.845, 5.789], [-1.617, 4.683, 1.228], [-1.722, 4.752, 3.111], [-0.02, 3.754, 3.88], [-0.017, 3.877, 0.602], [-1.639, 4.657, 6.472], [-1.653, 4.654, 8.408], [-0.027, 3.739, 9.014], [-0.121, 3.651, 6.02], [3.218, 1.842, 1.268], [3.216, 1.853, 3.224], [4.86, 0.926, 3.805], [4.709, 0.874, 0.634], [3.236, 1.882, 6.42], [3.226, 1.876, 8.565], [4.819, 0.927, 9.083], [4.978, 0.999, 5.685], [1.607, 4.676, 1.223], [1.723, 4.732, 3.138], [3.247, 3.758, 3.733], [3.233, 3.719, 0.699], [1.671, 4.662, 6.485], [1.627, 4.653, 8.618], [3.234, 3.723, 9.115], [3.387, 3.815, 5.619], [0.014, 1.859, 11.549], [0.016, 1.732, 13.648], [1.596, 0.903, 14.172], [1.746, 0.857, 10.896], [-1.617, 4.683, 11.546], [-1.722, 4.752, 13.429], [-0.02, 3.754, 14.198], [-0.017, 3.877, 10.92], [3.218, 1.842, 11.586], [3.216, 1.853, 13.542], [4.86, 0.926, 14.123], [4.709, 0.874, 10.952], [1.607, 4.676, 11.541], [1.723, 4.732, 13.456], [3.247, 3.758, 14.051], [3.233, 3.719, 11.017], [-0.0, 1.85, 16.764], [-0.0, 1.759, 18.875], [1.619, 0.919, 19.443], [1.72, 0.885, 16.062], [0.0, 1.84, 22.076], [0.0, 1.853, 24.044], [1.637, 0.926, 24.629], [1.62, 0.92, 21.412], [-1.62, 4.674, 16.739], [-1.708, 4.722, 18.693], [0.0, 3.761, 19.46], [0.0, 3.839, 16.081], [-1.635, 4.659, 22.077], [-1.632, 4.657, 24.022], [-0.0, 3.745, 24.626], [-0.0, 3.727, 21.578], [3.228, 1.853, 16.779], [3.228, 1.861, 18.768], [4.837, 0.919, 19.443], [4.736, 0.885, 16.062], [3.228, 1.868, 22.026], [3.228, 1.875, 23.98], [4.819, 0.926, 24.629], [4.836, 0.92, 21.412], [1.62, 4.674, 16.739], [1.708, 4.722, 18.693], [3.228, 3.742, 19.386], [3.228, 3.715, 16.125], [1.635, 4.659, 22.077], [1.632, 4.657, 24.022], [3.228, 3.718, 24.663], [3.228, 3.729, 21.368], [-0.0, 1.85, 27.263], [-0.0, 1.759, 29.374], [1.619, 0.919, 29.942], [1.72, 0.885, 26.562], [-1.62, 4.674, 27.238], [-1.708, 4.722, 29.192], [0.0, 3.761, 29.959], [0.0, 3.839, 26.58], [3.228, 1.853, 27.278], [3.228, 1.861, 29.267], [4.837, 0.919, 29.942], [4.736, 0.885, 26.562], [1.62, 4.674, 27.238], [1.708, 4.722, 29.192], [3.228, 3.742, 29.885], [3.228, 3.715, 26.625]]}, "superlattice_after_relaxing": {"cell_A": [[6.456, 0.0, 0.0], [-3.228, 5.591, 0.0], [0.0, 0.0, 31.226]], "symbols": ["In", "N", "Al", "N", "Al", "N", "Al", "N", "Al", "N", "In", "N", "Al", "N", "Al", "N", "Al", "N", "Al", "N", "In", "N", "Al", "N", "Al", "N", "Al", "N", "In", "N", "Al", "N", "In", "N", "Al", "N", "Al", "N", "In", "N", "Al", "N", "Al", "N", "Al", "N", "Al", "N", "In", "N", "Ga", "N", "Ga", "N", "Ga", "N", "Ga", "N", "In", "N", "Ga", "N", "Ga", "N", "Ga", "N", "Ga", "N", "Ga", "N", "Ga", "N", "Ga", "N", "Ga", "N", "Ga", "N", "Ga", "N", "In", "N", "Ga", "N", "Ga", "N", "In", "N", "Ga", "N", "Ga", "N", "Ga", "N", "Ga", "N"], "positions_A": [[0.02, 1.823, 1.237], [0.024, 1.738, 3.345], [1.599, 0.918, 3.881], [1.782, 0.854, 0.601], [-0.001, 1.841, 6.491], [-0.013, 1.843, 8.453], [1.613, 0.911, 9.044], [1.501, 0.853, 5.807], [-1.617, 4.693, 1.279], [-1.734, 4.768, 3.15], [-0.012, 3.764, 3.872], [0.014, 3.891, 0.829], [-1.63, 4.664, 6.491], [-1.651, 4.657, 8.421], [-0.03, 3.737, 9.035], [-0.117, 3.659, 6.02], [3.235, 1.852, 1.283], [3.231, 1.869, 3.239], [4.875, 0.945, 3.844], [4.702, 0.854, 0.623], [3.236, 1.884, 6.451], [3.222, 1.875, 8.588], [4.822, 0.929, 9.093], [4.98, 1.011, 5.714], [1.642, 4.688, 1.302], [1.754, 4.754, 3.193], [3.259, 3.767, 3.787], [3.238, 3.728, 0.673], [1.668, 4.67, 6.501], [1.622, 4.654, 8.63], [3.233, 3.727, 9.119], [3.391, 3.817, 5.659], [-0.001, 1.851, 11.597], [-0.01, 1.717, 13.715], [1.631, 0.903, 14.133], [1.729, 0.853, 10.917], [-1.633, 4.672, 11.56], [-1.753, 4.731, 13.444], [-0.009, 3.781, 14.179], [-0.026, 3.867, 10.938], [3.215, 1.849, 11.568], [3.212, 1.863, 13.495], [4.801, 0.901, 14.12], [4.708, 0.872, 10.952], [1.608, 4.671, 11.532], [1.73, 4.726, 13.428], [3.215, 3.734, 14.082], [3.229, 3.719, 11.004], [-0.012, 1.775, 16.739], [-0.007, 1.744, 18.859], [1.613, 0.921, 19.432], [1.728, 0.848, 16.009], [-0.002, 1.846, 22.049], [0.001, 1.857, 24.022], [1.633, 0.928, 24.605], [1.618, 0.921, 21.402], [-1.657, 4.666, 16.762], [-1.735, 4.725, 18.707], [-0.006, 3.754, 19.399], [-0.009, 3.817, 16.293], [-1.631, 4.657, 22.051], [-1.628, 4.659, 24.001], [0.001, 3.744, 24.602], [-0.002, 3.726, 21.538], [3.219, 1.844, 16.728], [3.222, 1.859, 18.739], [4.831, 0.921, 19.434], [4.707, 0.847, 15.999], [3.225, 1.865, 22.014], [3.228, 1.873, 23.969], [4.825, 0.928, 24.604], [4.832, 0.921, 21.403], [1.639, 4.667, 16.76], [1.723, 4.726, 18.706], [3.222, 3.73, 19.393], [3.218, 3.709, 16.027], [1.626, 4.656, 22.051], [1.629, 4.659, 24.001], [3.229, 3.722, 24.626], [3.225, 3.724, 21.37], [0.003, 1.856, 27.263], [0.006, 1.774, 29.402], [1.658, 0.92, 29.885], [1.717, 0.891, 26.545], [-1.621, 4.675, 27.201], [-1.711, 4.723, 29.156], [0.01, 3.801, 29.923], [0.004, 3.839, 26.564], [3.233, 1.865, 27.229], [3.238, 1.884, 29.21], [4.814, 0.919, 29.897], [4.746, 0.89, 26.542], [1.629, 4.676, 27.201], [1.727, 4.726, 29.156], [3.235, 3.744, 29.876], [3.232, 3.723, 26.586]]}, "notes_on_the_results": {"why_null": "Values of holes and alignment_as_calculated that aren't known to be sound are left out."}, "run_times": ["r²SCAN+rVV10 relaxation of the 32-atom cell in our DFT code (32 atoms): 15 s on 16 vCPUs (AMD EPYC).", "HSE06 levels of the 32-atom cell in our DFT code (32 atoms): 24 s on 16 vCPUs (AMD EPYC).", "r²SCAN+rVV10 relaxation of a random cell of 256 atoms in our DFT code, 6 runs (256 atoms): 140 to 261 s each on 32 vCPUs (AMD EPYC, Intel Xeon).", "HSE06 levels of a random cell of 256 atoms in our DFT code, 6 runs (256 atoms): 11 to 19 s each on one H200."]}